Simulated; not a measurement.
{"formula": "Ca2AlVO5", "space_group": "Cm", "property": "altermagnetism and spin splitting", "method": {"name": "r²SCAN+U (U = 1 eV on V)", "program": "dft", "known_error": "Its classing of a given order agreed with a second analysis for all 137 antiferromagnets in our tests, so it is as sure as the calculated order and structure."}, "notes": ["The remaining notes are on the crystal's structure and ground state.", "In our tests on oxides, the gap in r²SCAN with a U missed measured ones by 0.5 eV on average, and was about as often too wide as too narrow.", "r²SCAN+U can choose the wrong magnetic order, or give one to a crystal that really has none.", "With a U, an order of the d orbitals can distort a crystal far more than it really does."], "structure": {"cell": {"a": 7.719, "b": 14.328, "c": 5.347, "beta": 133.24}, "sites": [["Ca", "4b", 0, 0.1401, 0], ["Ca", "4b", 0.0642, 0.3597, 0.0596], ["Al", "2a", 0.1082, 0, 0.5714], ["Al", "2a", 0.4564, 0, 0.418], ["V", "4b", 0.0321, 0.25, 0.5405], ["O", "2a", 0.1805, 0, 0.3136], ["O", "2a", 0.3828, 0, 0.0157], ["O", "4b", 0.1033, 0.3961, 0.6323], ["O", "4b", 0.2798, 0.2351, 0.536], ["O", "4b", 0.2844, 0.2343, 0.0403], ["O", "4b", 0.4603, 0.3959, 0.4878]], "relaxed_in": "r²SCAN+U (U = 1 eV on V)", "starting_structure": "a calculated one from the Materials Project"}, "values": {"is_altermagnet": false, "largest_spin_moment_within_a_sphere_μB": 1.45, "best_other_order_less_best_altermagnet_meV_per_magnetic_atom": -13}, "ground_state": {"method": "r²SCAN+U", "program": "dft", "energy_above_hull_meV_per_atom": 0, "magnetic_order": "antiferromagnetic"}, "notes_on_the_results": {"notes": ["In the calculated order, spins are parallel out to 3.86 Å, and opposed in all of the V–V pairs at 3.90 Å and in all at 5.35 Å. The real crystal's pattern can be another.", "It isn't an altermagnet, since a translation takes one spin's atoms to the other's, which makes the two spins' bands the same at every k-point. Of the orders that were searched, the best altermagnet lies 13 meV per V higher. That compares the best order of each sort on the structure and k-points of the search's rougher runs, and so leaves out what each gains by relaxing.", "The remaining notes are on the crystal's structure and ground state.", "The crystal's relaxation began in space group Ima2 with 18 atoms in the primitive cell, and didn't keep that symmetry."]}}